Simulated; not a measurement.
{"formula": "Mg2IrIn3", "space_group": "P6_3/mmc", "property": "Mössbauer parameters", "of": {"nucleus": "193Ir"}, "method": {"name": "r²SCAN", "program": "dft", "known_error": "These runs use's own PAW data, which differ from the ground state's."}, "notes": ["Spin–orbit coupling is left out, which can move the gradients at and beside Ir and In. In our tests it moved some heavy elements' by next to nothing, and Bi's in Bi₂Se₃ by over half."], "values": {"sites": {"Ir": {"isomer_shift_mm_per_s": -0.88, "quadrupole_splitting_mm_per_s": -1.21, "Vzz_1e21_V_per_m2": -7.86, "asymmetry": 0, "Vzz_axis": "along c"}}}, "structure": {"cell": {"a": 5.749, "c": 8.79}, "sites": [["Mg", "4f", "1/3", "2/3", 0.0558], ["Ir", "2a", 0, 0, 0], ["In", "6h", 0.8327, 0.6654, 0.25]], "relaxed_in": "r²SCAN", "starting_structure": "a guess, made by putting other elements into a known structure and scaling its cell"}, "ground_state": {"method": "r²SCAN", "program": "dft", "energy_above_hull_meV_per_atom": 172, "magnetic_order": "none"}, "notes_on_the_results": {"notes": ["The parameters are for atoms at rest. Velocities are for the γ ray of 73 keV. The splitting has the sign of eQVzz, for the ground level's tabulated quadrupole moment Q of +751 mb (Stone, IAEA, INDC(NDS)-0833, 2021).", "By Löwdin's projections in the DFT code, Ir's d orbitals hold 8.37 electrons, and dxy + dx²−y² − (dxz + dyz)/2 − dz² is +0.11, with z along the axis of Vzz. These counts move charge from anions to cations, so they compare only between sites with like neighbours, and to about 0.03 electron. A positive imbalance makes Vzz more positive, but uneven p orbitals, which aren't counted, often outweigh it.", "The isomer shift is against Ir metal, from the density at the nucleus by a straight line that is fitted to the measured shifts of 7 sites. So few sites make the known error itself unsure, and five of them are complex ions, which we calculated in salts of our own choice."]}, "run_times": {"this_property": ["r²SCAN single point with electric field gradients (12 atoms, 968 k-points): 65 s on 4 vCPUs (Intel Xeon).", "r²SCAN single point with electric field gradients on a coarser k-mesh as a check (12 atoms, 486 k-points): 40 s on 4 vCPUs (Intel Xeon).", "r²SCAN single point (12 atoms, 486 k-points): 31 s on 4 vCPUs (AMD EPYC).", "Together these used 9.1 vCPU-minutes."]}}